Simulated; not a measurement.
{"formula": "Zn2GaPN4", "space_group": "I-4", "property": "point defect", "of": {"defect": "Li on Zn's site", "site": ["Zn", "2c", 0, 0.5, 0.25]}, "method": {"name": "r²SCAN supercell at one k-point, searched from several starting structures in PBEsol, corrected for its size, and set against HSE06's band edges", "program": "VASP 6.6.1, with our DFT code for the band edges and the permittivity, and pydefect 0.10.1 for the correction", "known_error": "Twenty-four acceptors' levels were 0.26 eV from measured ones on average, and mostly too deep, and localised holes were up to 0.8 eV too deep; formation energies were 0.5 eV off for Schottky and Frenkel pairs, nearly all in halides, and a like calculation of neutral oxygen vacancies was 0.8 eV off."}, "notes": ["The remaining notes are on the crystal's structure and ground state.", "The gap in r²SCAN is typically 20 to 30% too narrow, by our tests."], "caution": "Some of these results are doubtful; see the notes after them.", "values": {"host_band_gap_eV": 3.88, "stable_charges": [0, -1], "further_charges_may_be_stable": true, "transition_levels": [{"charges": "0/-1", "above_valence_band_eV": 0.54, "below_conduction_band_eV": 3.34, "kind": "hole localised at the defect"}], "formation_energy_with_fermi_level_at_valence_band_top_eV": {"0": 2.21, "-1": 2.75}, "formation_energy_with_fermi_level_in_mid_gap_eV": 0.81, "growth_for_these_energies": {"chemical_potentials_from_elements_at_0_K_eV": {"Li": -1.32, "Zn": 0.0}, "in_equilibrium_with": ["elemental Zn", "solid GaN from the Materials Project", "solid Zn₃P₂ from the Materials Project", "solid LiPN₂ from the Materials Project"]}, "unpaired_electrons": {"0": 1, "-1": 0}, "capture_of_a_carrier": {"charge_before": 0, "captures": "electron", "zero_phonon_line_eV": 3.34, "relaxation_energy_eV": 0.66, "mean_phonon_energy_meV": 74, "huang_rhys_factor": 9.0, "classical_barrier_to_nonradiative_capture_eV": 2.72, "emission_peak_if_radiative_eV": 2.68, "emission_width_at_300_K_eV": 0.55}}, "structure": {"cell": {"a": 4.471, "c": 8.479}, "sites": [["Zn", "2a", 0, 0, 0], ["Zn", "2c", 0, 0.5, 0.25], ["Ga", "2b", 0, 0, 0.5], ["P", "2d", 0, 0.5, 0.75], ["N", "8g", 0.2047, 0.7216, 0.6363]], "relaxed_in": "r²SCAN", "starting_structure": "a calculated one from the Alexandria database"}, "ground_state": {"method": "r²SCAN", "program": "our DFT code", "energy_above_hull_meV_per_atom": 12, "magnetic_order": "none"}, "notes_on_the_results": {"notes": ["Charges from +1 to −1 were calculated, in a supercell of 80 atoms whose images lie 9.6 Å apart. There, at one mean-value k-point, away from Γ, VASP relaxed seven defect structures with PBEsol, and then, with r²SCAN, the best at each charge that the defect held. A relaxation stops, often at its first step in the second functional, once it is predicted to gain under 4 meV more in the first or 8 meV in the second, and that gain is counted. One that runs out of steps may have up to 50 meV left. The size correction (after Kumagai and Oba) uses a static permittivity of 9.9 to 10.0 by axis. Of two sites it is on the one that is lowest at a charge of −1, by 0.20 eV in PBEsol. Its other charges were started only there, and on another site its levels may differ.", "Aligned by the mean electrostatic potential, HSE06's valence-band top lies 0.68 eV below r²SCAN's, and its conduction-band bottom 0.31 eV above r²SCAN's, whose gap is 2.89 eV with the supercell's settings. Unless it is said below, a deep level stays put while those edges move, so its depth changes by that edge's shift.", "At the level (0/−1) the hole is localised on a pair of N that were 2.69 Å apart. Its energy is taken from the orbital that it empties, in the distorted cell with that orbital filled, since r²SCAN would spread it out, and moves with the valence-band top from r²SCAN to HSE06. It isn't known whether the defect can turn positive, since no starting structure put a second hole into the first one's distortion.", "At a charge of −1, it has 4 N at 2.09 Å, where Zn had 4 N at 2.05 Å. At a charge of 0 the defect has the localised hole. It is shared by two N, which close from 2.69 to 2.54 Å and hold 44% and 18% of its orbital.", "By these energies the crystal can't form from N₂ at 1000 K and 1 bar (−1.03 eV for N), so the growth that needs the least of that gas is taken, whether or not it is the best.", "At a charge of 0 the defect can capture an electron from the conduction-band bottom, which frees 3.34 eV. The atoms then move, by 1.3 amu^½ Å in mass-weighted distance, and give 0.66 eV to phonons, so the emission peaks at 2.68 eV. Of that relaxation, 0.19 eV is the correction for the cell's size, mostly for the ions' polarisation beyond it. The motion and its forces are only those within the cell. By the forces that set off that motion, the phonons' mean energy is 74 meV, and so the Huang–Rhys factor is 9.0. That makes the band 0.52 eV wide at half its height in the cold, and 0.55 eV at 300 K. The two states' parabolas cross 2.7 eV up, which is the classical barrier to capture without light. Any error in HSE06's gap passes into these energies. Stiff modes rule the phonons' mean energy, so the Huang–Rhys factor is a lower bound. In our tests in GaN, this method's emission peaks were 0.15 to 0.9 eV too low.", "With the Fermi level less than 1.13 eV below the conduction-band bottom its energy is below zero, so it would form until it had pushed the Fermi level back.", "Only the nearest neighbours are listed, so longer bonds may be left out. HSE06 often makes so wide a gap too narrow, by a few tenths of an eV or, in the widest, by over 2 eV, so levels may lie further from one edge or both than is given, and one just inside the true gap may be missed. The edges' error also passes into the formation energies of charged states, and of those with a shallow or localised carrier.", "The remaining notes are on the crystal's structure and ground state.", "The crystal lies 12 meV per atom above another structure of this formula, one from our own calculations in space group Pc."]}, "run_times": {"this_property": ["Our DFT code, r²SCAN single point (8 atoms, 5×5×5 k-mesh): 6 s on 4 vCPUs (AMD EPYC).", "Our DFT code, HSE06 single point with band energies (8 atoms, 5×5×5 k-mesh, bands at 3 k-points): 32 s on 16 vCPUs (AMD EPYC).", "Our DFT code, r²SCAN single point with band energies (8 atoms, 245 k-points, bands at 4 k-points): 9 s on 4 vCPUs (AMD EPYC).", "Our DFT code, r²SCAN DFPT Γ-point phonons, permittivity and Born charges with their ground state (8 atoms, 5×5×5 k-mesh, further k-points of its own for the field's response): 9 s on 16 vCPUs (AMD EPYC).", "pydefect, finite-size charge corrections, 9 runs: 2 to 3 s each on 4 vCPUs (AMD EPYC), summing to 21 s.", "Its runs, timed or not, include those on the perfect crystal, and any on an element, but not those behind its hull of competing phases."]}}